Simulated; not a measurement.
{"fragment": "CH3C(CH2)NCCH3", "formula": "C5H8N", "face": "CoSi₂(111)", "about": "Part of a network of reactions for the thermal atomic layer deposition of CoSi2 on itself. The slab was cut from the crystal at rev-vdW-DF2's lattice (a = 5.349 Å), and is 10.7 Å thick, with its lowest 50% of atoms held and Si outermost. In rev-vdW-DF2 it had the lowest surface energy of 18 endings of 9 low-index faces that aren't polar, each in its smallest cell, at chemical potentials midway between those of the film's equilibria with its two neighbouring solids. In rev-vdW-DF2's tests of this slab with Cl, CO and an adatom, a finer k-mesh than the energies' moved an energy of adsorption by up to 0.02 eV (1.6%), a wider cell (where the site was the same) by 0.01 eV (1.2%), and more held layers by 0.09 eV (7.5%), where the percentages are of those energies' mean size.", "method": "Plane-wave PAW DFT. rev-vdW-DF2 made the structures and vibrations, from starts that learned potentials proposed, and r²SCAN+rVV10, optB88-vdW and RPBE are single points on those structures. optB88-vdW is close kin to rev-vdW-DF2, so their agreement shows little, and RPBE has no dispersion, so it binds large fragments too weakly. A star marks what is adsorbed. Each fragment is alone in its cell on a clean face, where a film that grows is crowded and rough. Energies are electronic, with no zero-point energy unless they say so. The slab is Co36Si72, with its lowest 54 atoms held, in a cell of 1.12 nm² by 27.5 Å, with a dipole correction. Its k-mesh is 2×2 shifted for structures and 3×3 shifted for energies, which are extrapolated from a Gaussian smearing of 0.2 eV. Each energy had a search for lower electronic states. rev-vdW-DF2's also tested for a magnet, and the other methods have spin only where it found one. Free molecules and solids were relaxed in rev-vdW-DF2 too, in cells and meshes of their own, and each method has one cutoff for them and the slab. Atoms count as bonded within 1.22 times the sum of their covalent radii plus 0.1 Å, and hollows of different stacking aren't told apart. Wavenumbers are with the slab held still, so by the reduced mass the stretch of a bond to one of its atoms is too low, by up to about half where that atom is much the lighter.", "search": "The learned potential PET-MAD relaxed 112 starts, which were made by docking it at random sites. It then tried 96 changes to the lowest. Another learned potential relaxed 144 more starts. DFT relaxed 5 of the proposed structures.", "known_errors": ["Against 9 binding energies of H, O and small molecules on Ru, Rh and Ir, derived from measurements, the mean absolute error was 0.33 eV (29% of the mean size) in rev-vdW-DF2, 0.49 (43%) in r²SCAN+rVV10, 0.33 (29%) in optB88-vdW and 0.29 (25%) in RPBE. In rev-vdW-DF2, all of them were too strong. RPBE's error is mostly that of NH₃ and two alkanes, which it binds too weakly or not at all. In rev-vdW-DF2, 7 differences between them of over 0.2 eV (0.61 on average) were 25% off, and 100% had the right sign. So rev-vdW-DF2 missed our pass mark (0.2 eV and 25%, with differences under 50% off and 85% right in sign). Trends between faces are barely tested. No measured case had a halogen, a precursor or a large ligand, or was on Mo or a compound.", "A random 75 early fragments were searched again, about three times as hard and from another seed. In rev-vdW-DF2 that found a state over 0.1 eV lower (3% of a mean formation energy) in 6 of them, by at most 0.8 eV. The larger ones among them had had about 50 to 65 starts on PET-MAD, where later ones have 112."], "first_starts_that_became_something_else_on_PET-MAD": {"cyclo[C(CH2)(CH3)C(CH3)N]*": 2, "CH3C(CH2)C(CH3)N*": 1, "cyclo[C(CH3)CH2C(CH3)N]*": 1}, "formation_energy_eV": {"reaction": "5 CH4(g) + NH3(g) → CH3C(CH2)NCCH3* + 7.5 H2(g)", "rev-vdW-DF2": 4.7, "r²SCAN+rVV10": 5.2, "optB88-vdW": 4.63, "RPBE": 6.41, "range": "1.78 eV, 34% of their mean size (0.57 eV without RPBE)", "signs": "agree"}, "in_rev-vdW-DF2": {"bonded": "N to 1 Si; C to 1 Co", "bonds_to_the_slab_Å": {"N9–Si(s)": [1.83], "C10–Co(s)": [1.93]}, "own_bonds_Å": {"C1–C4": 1.34, "C4–C5": 1.5, "C4–N9": 1.44, "N9–C10": 1.33, "C10–C11": 1.5}, "bader_charge_e": -0.61, "bader_charges_e": {"C1": -0.02, "C4": 0.28, "C5": 0.03, "N9": -1.45, "C10": 0.33, "C11": -0.0}, "work_function_eV": {"clean": 5.15, "with_it": 4.2}, "d_band_centre_of_the_bonded_atoms_when_clean_eV": -1.26, "largest_move_of_a_slab_atom_Å": 0.2, "poses_and_their_eV_above_it_on_the_structures_mesh": [["N to 1 Si; C to 1 Co", 0.0], ["C to 1 Si (×2)", 0.1], ["C to 1 Co and 1 Si (×2); H to 1 Co; N to 1 Si", 0.11], ["C to 1 Co; N to 1 Si; C to 1 Co and 1 Si", 0.25]], "structure_Å": "C1 0.00 0.00 3.52; H2 0.47 -0.26 4.47; H3 -0.64 -0.74 3.04; C4 0.22 1.19 2.96; C5 1.12 2.26 3.48; H6 1.54 1.98 4.46; H7 0.59 3.22 3.58; H8 1.95 2.44 2.77; N9 -0.36 1.48 1.67; C10 -1.49 2.13 1.41; C11 -2.33 2.60 2.57; H12 -3.25 3.09 2.23; H13 -2.59 1.75 3.22; H14 -1.76 3.32 3.19; Si(s) 0.25 1.12 -0.01; Co(s) -1.77 2.28 -0.49"}, "run_times": ["a search for a fragment's poses with the learned potential PET-MAD (122 atoms): 1,060 s on 16 vCPUs (Intel Xeon).", "relaxations with a learned potential, and not DFT (122 atoms): 21 s on one shared H100.", "rev-vdW-DF2 relaxation of a slab, 6 runs (108 to 122 atoms): 32 to 691 s each on 16 vCPUs (AMD EPYC, Intel Xeon).", "rev-vdW-DF2 single point on a slab, with a search for lower electronic states, 4 runs (108 to 122 atoms): 19 to 344 s each on 16 vCPUs (AMD EPYC).", "r²SCAN+rVV10 single point on a slab, with a search for lower electronic states, 2 runs (108 to 122 atoms): 115 to 251 s each on 16 vCPUs (AMD EPYC, Intel Xeon).", "optB88-vdW single point on a slab, with a search for lower electronic states, 2 runs (108 to 122 atoms): 45 to 101 s each on 16 vCPUs (AMD EPYC, Intel Xeon).", "RPBE single point on a slab, with a search for lower electronic states, 2 runs (108 to 122 atoms): 34 to 63 s each on 16 vCPUs (AMD EPYC).", "rev-vdW-DF2 force constants of an adsorbate by finite differences in the DFT code, 3 runs (122 atoms): 771 to 1,387 s each on 16 vCPUs (Intel Xeon)."]}